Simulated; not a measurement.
{"formula": "MnNi9Ga2", "space_group": "P4/mmm", "property": "optical response and colour of a metal", "method": {"name": "r²SCAN", "program": "dft", "known_error": "In our tests on 21 metals, its reflectance near 633 nm missed the measured one by 4 percentage points in the median, but by 19 to 28 in copper, TiN and AuAl₂, and in an earlier test by 38 in VN."}, "notes": ["The spectrum is that of independent particles, without local fields or spin–orbit coupling. The free electrons' damping isn't calculated, but taken as 0.1 eV. The transitions between bands are smeared by 0.1 eV, and their lifetimes, which would smooth peaks and dips, are left out.", "A reflectance is a flat surface's at normal incidence, and the colour is that of its mirror reflection in daylight. They and ε are means over polarisations. The film is free-standing and has that mean ε, and the sunlight is AM1.5G. The sphere is far smaller than the wavelength, and a value for a range is a mean over photon energy.", "These are the figures of the magnetic order that is given, and can change much with that order. The plasma energy and colour can be far off if the moments are false.", "The lowest plasmon is taken as the first energy at which ε₁ rises through zero with an ε₂ under 2, or under 5 if that zero is sharp. The strongest peak of energy loss can lie far higher. Over 8 eV ε₁ often grazes zero, so the plasmon can be many eV wide, and another zero could have counted. Its energy hasn't been tested against measurement.", "The remaining notes are on the crystal's structure and ground state.", "r²SCAN can give a metal moments that are too large, or that the real one lacks, and can choose the wrong order."], "values": {"unscreened_plasma_energy_of_free_electrons_eV": 4.39, "least_unscreened_plasma_energy_over_polarisations_eV": 4.07, "polarisation_of_plasmon_and_onset": "across c", "lowest_plasmon_eV": 13.14, "interband_onset_eV": null, "reflectance_percent": {"450 nm": 61, "550 nm": 65, "633 nm": 67, "650 nm": 66}, "permittivity_at_633_nm": {"ε1": -11, "ε2": 28}, "interband_ε2": {"0.5 eV": 72, "0.75 eV": 55, "1 eV": 46, "1.25 eV": 33, "1.5 eV": 36, "2 eV": 26, "3 eV": 12, "5 eV": 7.4}, "plasmonic_quality_−ε1/ε2_at_633_nm": 0.39, "colour_CIELAB": {"L*": 84, "a*": 1, "b*": 4, "C*": 4}, "sunlight_absorbed_by_an_opaque_piece_percent": 34, "daylight_through_a_10_nm_film_percent": 20, "width_of_hyperbolic_range_eV": 0.0, "absorption_of_a_small_sphere_in_water_um2_per_um3": {"400 to 700 nm": 15, "700 to 1350 nm": 3.9}, "mean_interband_ε2_from_800_to_2500_nm": 46}, "structure": {"cell": {"a": 3.548, "c": 10.586}, "sites": [["Mn", "1a", 0, 0, 0], ["Ni", "1c", 0.5, 0.5, 0], ["Ni", "2e", 0, 0.5, 0.5], ["Ni", "2h", 0.5, 0.5, 0.334], ["Ni", "4i", 0, 0.5, 0.1672], ["Ga", "2g", 0, 0, 0.3337]], "relaxed_in": "r²SCAN", "starting_structure": "a calculated one from the Materials Project"}, "ground_state": {"method": "r²SCAN", "program": "dft", "energy_above_hull_meV_per_atom": 6, "magnetic_order": "ferromagnetic"}, "notes_on_the_results": {"notes": ["The free electrons' plasma energy is 4.39 eV (4.5 across c and 4.1 along c). The plasmon is given for light polarised across c, where the crystal conducts best. With the transitions between bands, the lowest plasmon lies at 13.14 eV, where that polarisation's ε₁ rises through zero and ε₂, with the free electrons' part, is 1.8.", "For light polarised across c, the ε₂ of the transitions between bands is already over 1 at 0.3 eV, the lowest energy that is looked at, so no onset is given. A clear window, in which it stays under 1 just above the plasmon, is looked for only where the plasmon lies under 5 eV.", "At 633 nm, depending on the polarisation, it reflects 65% across c and 70% along c, a contrast of 6 points by the unrounded values.", "The absorption of a small sphere of it in water has no strong, clear peak between 0.5 and 5 eV, but rises to 63 μm² per μm³ by 5 eV. The sphere's plasmon needs ε₁ near −3.5 and a small ε₂."]}, "run_times": {"this_property": ["r²SCAN single point with independent-particle optics (12 atoms, 726 k-points, 363-point k-mesh for the optics, 203 bands, k·p interpolation between the k-points, spin-polarised): 94 s on 16 vCPUs (AMD EPYC)."]}}